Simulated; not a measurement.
{"series": "Adatoms on Ag(110)", "what_changes": "the adatom", "about": "These values are gathered from the members' own records, and the series may have further members that aren't given here. A pair of members is compared in the methods that have both. The methods disagree on it if two put it in opposite orders, each by more than any stated margin, and it's otherwise too close to tell if one is within that margin. Signs are counted likewise. A percentage is null where the mean size is within the margin. Agreement between methods doesn't show that they're right.", "quantities": [{"quantity": "barrier for hopping, in the easiest direction, in eV", "methods_and_checks": ["Plane-wave PAW in the DFT code. Sites and paths were searched on a learned potential that was corrected to each member's first method, and were converged in every semilocal one, while any hybrid's values are single points. A barrier for hopping is the highest saddle on the lowest route that was found from the adatom's lowest site to a copy of it, less that site's energy. On flat faces, mostly of metals, r²SCAN+rVV10's barriers have a median error of 26% against 87 measurements, which misses our mark of 20%."], "members": [{"member": "H", "r²SCAN+rVV10": 0.134, "PBEsol": 0.134, "RPBE": 0.139}, {"member": "C", "note": "Its own record lists a doubt, and the adatom is only metastable on the surface.", "r²SCAN+rVV10": 0.215, "PBEsol": 0.224, "RPBE": 0.185}, {"member": "N", "r²SCAN+rVV10": 0.239, "PBEsol": 0.2, "RPBE": 0.166}, {"member": "O", "r²SCAN+rVV10": 0.145, "PBEsol": 0.093, "RPBE": 0.076}, {"member": "F", "r²SCAN+rVV10": 0.035, "PBEsol": 0.095, "RPBE": 0.136}, {"member": "Na", "r²SCAN+rVV10": 0.074, "PBEsol": 0.085, "RPBE": 0.079}, {"member": "Mg", "r²SCAN+rVV10": 0.148, "PBEsol": 0.165, "RPBE": 0.138}, {"member": "Al", "r²SCAN+rVV10": 0.211, "PBEsol": 0.229, "RPBE": 0.189}, {"member": "Si", "r²SCAN+rVV10": 0.297, "PBEsol": 0.315, "RPBE": 0.261}, {"member": "P", "r²SCAN+rVV10": 0.381, "PBEsol": 0.389, "RPBE": 0.325}, {"member": "S", "r²SCAN+rVV10": 0.339, "PBEsol": 0.335, "RPBE": 0.267}, {"member": "Cl", "r²SCAN+rVV10": 0.018, "PBEsol": 0.034, "RPBE": 0.142}, {"member": "V", "r²SCAN+rVV10": 0.206, "PBEsol": 0.246, "RPBE": 0.208}, {"member": "Cr", "r²SCAN+rVV10": 0.221, "PBEsol": 0.245, "RPBE": 0.202}, {"member": "Mn", "r²SCAN+rVV10": 0.175, "PBEsol": 0.201, "RPBE": 0.157}, {"member": "Fe", "r²SCAN+rVV10": 0.36, "PBEsol": 0.367, "RPBE": 0.301}, {"member": "Co", "note": "Its own record lists a doubt, and the adatom is only metastable on the surface.", "r²SCAN+rVV10": 0.315, "PBEsol": 0.344, "RPBE": 0.274}, {"member": "Ni", "note": "Its own record lists a doubt, and the adatom is only metastable on the surface. A rearranged structure has an adsorption energy of -3.42 eV in r²SCAN+rVV10.", "r²SCAN+rVV10": 0.289, "PBEsol": 0.364, "RPBE": 0.291}, {"member": "Cu", "r²SCAN+rVV10": 0.273, "PBEsol": 0.298, "RPBE": 0.23}, {"member": "Zn", "r²SCAN+rVV10": 0.197, "PBEsol": 0.216, "RPBE": 0.15}, {"member": "Ga", "r²SCAN+rVV10": 0.196, "PBEsol": 0.216, "RPBE": 0.141}, {"member": "Ge", "r²SCAN+rVV10": 0.284, "PBEsol": 0.298, "RPBE": 0.232}, {"member": "Y", "note": "Its own record lists a doubt, and the adatom is only metastable on the surface. A rearranged structure has an adsorption energy of -4.64 eV in r²SCAN+rVV10.", "r²SCAN+rVV10": 0.05, "PBEsol": 0.067, "RPBE": 0.171}, {"member": "Nb", "note": "Its own record lists a doubt, and the adatom is only metastable on the surface. A rearranged structure has an adsorption energy of -3.90 eV in r²SCAN+rVV10.", "r²SCAN+rVV10": 0.24, "PBEsol": 0.262, "RPBE": 0.218}, {"member": "Ru", "note": "Its own record lists a doubt, and the adatom is only metastable on the surface. A rearranged structure has an adsorption energy of -3.81 eV in r²SCAN+rVV10.", "r²SCAN+rVV10": 0.444, "PBEsol": 0.471, "RPBE": 0.39}, {"member": "Rh", "note": "Its own record lists a doubt, and the adatom is only metastable on the surface. A rearranged structure has an adsorption energy of -4.20 eV in r²SCAN+rVV10.", "r²SCAN+rVV10": 0.449, "PBEsol": 0.482, "RPBE": 0.393}, {"member": "Pd", "note": "Its own record lists a doubt, and the adatom is only metastable on the surface. A rearranged structure has an adsorption energy of -4.12 eV in r²SCAN+rVV10.", "r²SCAN+rVV10": 0.405, "PBEsol": 0.434, "RPBE": 0.345}, {"member": "Ag", "r²SCAN+rVV10": 0.293, "PBEsol": 0.319, "RPBE": 0.235}, {"member": "In", "r²SCAN+rVV10": 0.207, "PBEsol": 0.228, "RPBE": 0.143}, {"member": "Sn", "r²SCAN+rVV10": 0.284, "PBEsol": 0.305, "RPBE": 0.235}, {"member": "Sb", "r²SCAN+rVV10": 0.388, "PBEsol": 0.406, "RPBE": 0.348}, {"member": "Au", "r²SCAN+rVV10": 0.377, "PBEsol": 0.411, "RPBE": 0.307}, {"member": "Pb", "r²SCAN+rVV10": 0.24, "PBEsol": 0.262, "RPBE": 0.193}, {"member": "Bi", "r²SCAN+rVV10": 0.351, "PBEsol": 0.367, "RPBE": 0.313}], "agreement": {"margin": 0.02, "all methods": {"on_each_member's_sign": {"agree": 33, "disagree": 0, "too_close_to_tell": 1}, "on_each_pair's_order": {"agree": 443, "disagree": 17, "too_close_to_tell": 101}}, "PBEsol against r²SCAN+rVV10": {"on_each_member's_sign": {"agree": 33, "disagree": 0, "too_close_to_tell": 1}, "on_each_pair's_order": {"agree": 485, "disagree": 5, "too_close_to_tell": 71}, "mean_difference": 0.0184, "mean_absolute_difference_as_percent_of_the_mean_size": 9.6, "mean_absolute_difference_in_changes_between_members_as_percent_of_their_mean_size": 16.4}, "RPBE against r²SCAN+rVV10": {"on_each_member's_sign": {"agree": 33, "disagree": 0, "too_close_to_tell": 1}, "on_each_pair's_order": {"agree": 448, "disagree": 14, "too_close_to_tell": 99}, "mean_difference": -0.0265, "mean_absolute_difference_as_percent_of_the_mean_size": 19.1, "mean_absolute_difference_in_changes_between_members_as_percent_of_their_mean_size": 37.2}}}, {"quantity": "adsorption energy, in eV", "methods_and_checks": ["Plane-wave PAW in the DFT code. Sites and paths were searched on a learned potential that was corrected to each member's first method, and were converged in every semilocal one, while any hybrid's values are single points. An adsorption energy is from the clean slab and the free atom, and is negative where the atom binds. Against 26 measured adsorption energies of metal atoms, nearly all on metals, r²SCAN+rVV10's median error is 26% (0.53 eV; always guessing the measured median gives 15%), and it binds too strongly in 21. That misses our mark of 10%."], "members": [{"member": "H", "r²SCAN+rVV10": -2.163, "PBEsol": -2.264, "RPBE": -1.896}, {"member": "B", "note": "Its own record lists a doubt, and the adatom is only metastable on the surface. A rearranged structure has an adsorption energy of -4.02 eV in r²SCAN+rVV10.", "r²SCAN+rVV10": -3.829, "PBEsol": -4.392, "RPBE": -3.373}, {"member": "C", "note": "Its own record lists a doubt, and the adatom is only metastable on the surface.", "r²SCAN+rVV10": -3.65, "PBEsol": -4.394, "RPBE": -3.29}, {"member": "N", "r²SCAN+rVV10": -2.178, "PBEsol": -2.861, "RPBE": -1.936}, {"member": "O", "r²SCAN+rVV10": -3.624, "PBEsol": -3.964, "RPBE": -3.096}, {"member": "F", "r²SCAN+rVV10": -3.83, "PBEsol": -3.958, "RPBE": -3.491}, {"member": "Na", "r²SCAN+rVV10": -1.997, "PBEsol": -2.016, "RPBE": -1.609}, {"member": "Mg", "r²SCAN+rVV10": -2.006, "PBEsol": -2.045, "RPBE": -1.36}, {"member": "Al", "r²SCAN+rVV10": -3.492, "PBEsol": -3.699, "RPBE": -2.788}, {"member": "Si", "r²SCAN+rVV10": -4.271, "PBEsol": -4.623, "RPBE": -3.553}, {"member": "P", "r²SCAN+rVV10": -3.776, "PBEsol": -4.166, "RPBE": -3.087}, {"member": "S", "r²SCAN+rVV10": -4.35, "PBEsol": -4.506, "RPBE": -3.514}, {"member": "Cl", "r²SCAN+rVV10": -3.449, "PBEsol": -3.365, "RPBE": -2.874}, {"member": "Ti", "note": "Its own record lists a doubt, and the adatom is only metastable on the surface. A rearranged structure has an adsorption energy of -3.56 eV in r²SCAN+rVV10.", "r²SCAN+rVV10": -3.221, "PBEsol": -3.875, "RPBE": -2.831}, {"member": "V", "r²SCAN+rVV10": -2.894, "PBEsol": -3.402, "RPBE": -2.481}, {"member": "Cr", "r²SCAN+rVV10": -2.409, "PBEsol": -2.661, "RPBE": -1.906}, {"member": "Mn", "r²SCAN+rVV10": -2.594, "PBEsol": -2.885, "RPBE": -1.929}, {"member": "Fe", "r²SCAN+rVV10": -3.125, "PBEsol": -3.442, "RPBE": -2.395}, {"member": "Co", "note": "Its own record lists a doubt, and the adatom is only metastable on the surface.", "r²SCAN+rVV10": -3.291, "PBEsol": -3.526, "RPBE": -2.447}, {"member": "Ni", "note": "Its own record lists a doubt, and the adatom is only metastable on the surface. A rearranged structure has an adsorption energy of -3.42 eV in r²SCAN+rVV10.", "r²SCAN+rVV10": -3.284, "PBEsol": -3.894, "RPBE": -2.676}, {"member": "Cu", "r²SCAN+rVV10": -3.366, "PBEsol": -3.351, "RPBE": -2.401}, {"member": "Zn", "r²SCAN+rVV10": -1.592, "PBEsol": -1.565, "RPBE": -0.691}, {"member": "Ga", "r²SCAN+rVV10": -3.101, "PBEsol": -3.251, "RPBE": -2.277}, {"member": "Ge", "r²SCAN+rVV10": -3.945, "PBEsol": -4.212, "RPBE": -3.114}, {"member": "Y", "note": "Its own record lists a doubt, and the adatom is only metastable on the surface. A rearranged structure has an adsorption energy of -4.64 eV in r²SCAN+rVV10.", "r²SCAN+rVV10": -3.938, "PBEsol": -4.381, "RPBE": -3.333}, {"member": "Zr", "note": "Its own record lists a doubt, and the adatom is only metastable on the surface. A rearranged structure has an adsorption energy of -4.56 eV in r²SCAN+rVV10.", "r²SCAN+rVV10": -3.898, "PBEsol": -4.687, "RPBE": -3.375}, {"member": "Nb", "note": "Its own record lists a doubt, and the adatom is only metastable on the surface. A rearranged structure has an adsorption energy of -3.90 eV in r²SCAN+rVV10.", "r²SCAN+rVV10": -3.336, "PBEsol": -4.007, "RPBE": -2.86}, {"member": "Mo", "note": "Its own record lists a doubt, and the adatom is only metastable on the surface. A rearranged structure has an adsorption energy of -2.81 eV in r²SCAN+rVV10.", "r²SCAN+rVV10": -2.481, "PBEsol": -2.921, "RPBE": -1.941}, {"member": "Ru", "note": "Its own record lists a doubt, and the adatom is only metastable on the surface. A rearranged structure has an adsorption energy of -3.81 eV in r²SCAN+rVV10.", "r²SCAN+rVV10": -3.567, "PBEsol": -4.126, "RPBE": -2.76}, {"member": "Rh", "note": "Its own record lists a doubt, and the adatom is only metastable on the surface. A rearranged structure has an adsorption energy of -4.20 eV in r²SCAN+rVV10.", "r²SCAN+rVV10": -3.734, "PBEsol": -4.536, "RPBE": -3.098}, {"member": "Pd", "note": "Its own record lists a doubt, and the adatom is only metastable on the surface. A rearranged structure has an adsorption energy of -4.12 eV in r²SCAN+rVV10.", "r²SCAN+rVV10": -3.897, "PBEsol": -3.833, "RPBE": -2.683}, {"member": "Ag", "r²SCAN+rVV10": -2.9, "PBEsol": -2.824, "RPBE": -1.868}, {"member": "In", "r²SCAN+rVV10": -3.01, "PBEsol": -3.072, "RPBE": -2.123}, {"member": "Sn", "r²SCAN+rVV10": -3.848, "PBEsol": -4.046, "RPBE": -2.957}, {"member": "Sb", "r²SCAN+rVV10": -3.592, "PBEsol": -3.867, "RPBE": -2.746}, {"member": "W", "note": "Its own record lists a doubt, and the adatom is only metastable on the surface. A rearranged structure has an adsorption energy of -3.73 eV in r²SCAN+rVV10.", "r²SCAN+rVV10": -3.106, "PBEsol": -3.649, "RPBE": -2.522}, {"member": "Re", "note": "Its own record lists a doubt, and the adatom is only metastable on the surface. A rearranged structure has an adsorption energy of -3.55 eV in r²SCAN+rVV10.", "r²SCAN+rVV10": -2.991, "PBEsol": -3.413, "RPBE": -2.122}, {"member": "Os", "note": "Its own record lists a doubt, and the adatom is only metastable on the surface. A rearranged structure has an adsorption energy of -4.40 eV in r²SCAN+rVV10.", "r²SCAN+rVV10": -4.006, "PBEsol": -4.523, "RPBE": -3.069}, {"member": "Ir", "note": "Its own record lists a doubt, and the adatom is only metastable on the surface. A rearranged structure has an adsorption energy of -5.12 eV in r²SCAN+rVV10.", "r²SCAN+rVV10": -4.433, "PBEsol": -5.209, "RPBE": -3.62}, {"member": "Pt", "note": "Its own record lists a doubt, and the adatom is only metastable on the surface. A rearranged structure has an adsorption energy of -5.54 eV in r²SCAN+rVV10.", "r²SCAN+rVV10": -5.122, "PBEsol": -5.323, "RPBE": -4.003}, {"member": "Au", "r²SCAN+rVV10": -3.724, "PBEsol": -3.587, "RPBE": -2.517}, {"member": "Pb", "r²SCAN+rVV10": -3.536, "PBEsol": -3.757, "RPBE": -2.708}, {"member": "Bi", "r²SCAN+rVV10": -3.268, "PBEsol": -3.612, "RPBE": -2.517}], "agreement": {"margin": 0.02, "all methods": {"on_each_member's_sign": {"agree": 43, "disagree": 0}, "on_each_pair's_order": {"agree": 755, "disagree": 124, "too_close_to_tell": 24}}, "PBEsol against r²SCAN+rVV10": {"on_each_member's_sign": {"agree": 43, "disagree": 0}, "on_each_pair's_order": {"agree": 791, "disagree": 88, "too_close_to_tell": 24}, "mean_difference": -0.322, "mean_absolute_difference_as_percent_of_the_mean_size": 10.2, "mean_absolute_difference_in_changes_between_members_as_percent_of_their_mean_size": 38.0}, "RPBE against r²SCAN+rVV10": {"on_each_member's_sign": {"agree": 43, "disagree": 0}, "on_each_pair's_order": {"agree": 786, "disagree": 85, "too_close_to_tell": 32}, "mean_difference": 0.697, "mean_absolute_difference_as_percent_of_the_mean_size": 20.8, "mean_absolute_difference_in_changes_between_members_as_percent_of_their_mean_size": 34.1}}}, {"quantity": "barrier for hopping, in any other direction, in eV", "methods_and_checks": ["Plane-wave PAW in the DFT code. Sites and paths were searched on a learned potential that was corrected to each member's first method, and were converged in every semilocal one, while any hybrid's values are single points. A barrier for hopping is the highest saddle on the lowest route that was found from the adatom's lowest site to a copy of it, less that site's energy. On flat faces, mostly of metals, r²SCAN+rVV10's barriers have a median error of 26% against 87 measurements, which misses our mark of 20%."], "members": [{"member": "N", "r²SCAN+rVV10": 0.662, "PBEsol": 0.598, "RPBE": 0.362}, {"member": "O", "r²SCAN+rVV10": 0.653, "PBEsol": 0.457, "RPBE": 0.311}, {"member": "Na", "r²SCAN+rVV10": 0.467, "PBEsol": 0.48, "RPBE": 0.456}, {"member": "Mg", "r²SCAN+rVV10": 0.785, "PBEsol": 0.859, "RPBE": 0.671}, {"member": "Al", "r²SCAN+rVV10": 0.957, "PBEsol": 1.018, "RPBE": 0.826}, {"member": "Si", "r²SCAN+rVV10": 1.297, "PBEsol": 1.351, "RPBE": 1.089}, {"member": "P", "r²SCAN+rVV10": 1.354, "PBEsol": 1.37, "RPBE": 1.1}, {"member": "S", "r²SCAN+rVV10": 0.944, "PBEsol": 0.908, "RPBE": 0.636}, {"member": "Cl", "r²SCAN+rVV10": 0.032, "PBEsol": 0.034, "RPBE": 0.142}, {"member": "Ti", "note": "Its own record lists a doubt, and the adatom is only metastable on the surface. A rearranged structure has an adsorption energy of -3.56 eV in r²SCAN+rVV10.", "r²SCAN+rVV10": 1.303, "PBEsol": 1.564, "RPBE": 1.254}, {"member": "V", "r²SCAN+rVV10": 1.154, "PBEsol": 1.423, "RPBE": 1.133}, {"member": "Cr", "r²SCAN+rVV10": 1.019, "PBEsol": 1.167, "RPBE": 0.901}, {"member": "Mn", "r²SCAN+rVV10": 0.96, "PBEsol": 1.126, "RPBE": 0.845}, {"member": "Fe", "r²SCAN+rVV10": 1.343, "PBEsol": 1.487, "RPBE": 1.12}, {"member": "Co", "note": "Its own record lists a doubt, and the adatom is only metastable on the surface.", "r²SCAN+rVV10": 1.344, "PBEsol": 1.485, "RPBE": 1.08}, {"member": "Ni", "note": "Its own record lists a doubt, and the adatom is only metastable on the surface. A rearranged structure has an adsorption energy of -3.42 eV in r²SCAN+rVV10.", "r²SCAN+rVV10": 1.283, "PBEsol": 1.615, "RPBE": 1.184}, {"member": "Cu", "r²SCAN+rVV10": 1.256, "PBEsol": 1.264, "RPBE": 0.923}, {"member": "Zn", "r²SCAN+rVV10": 0.639, "PBEsol": 0.675, "RPBE": 0.338}, {"member": "Ga", "r²SCAN+rVV10": 0.763, "PBEsol": 0.787, "RPBE": 0.547}, {"member": "Ge", "r²SCAN+rVV10": 1.211, "PBEsol": 1.234, "RPBE": 0.988}, {"member": "Y", "note": "Its own record lists a doubt, and the adatom is only metastable on the surface. A rearranged structure has an adsorption energy of -4.64 eV in r²SCAN+rVV10.", "r²SCAN+rVV10": 1.395, "PBEsol": 1.466, "RPBE": 1.421}, {"member": "Zr", "note": "Its own record lists a doubt, and the adatom is only metastable on the surface. A rearranged structure has an adsorption energy of -4.56 eV in r²SCAN+rVV10.", "r²SCAN+rVV10": 1.623, "PBEsol": 1.859, "RPBE": 1.535}, {"member": "Nb", "note": "Its own record lists a doubt, and the adatom is only metastable on the surface. A rearranged structure has an adsorption energy of -3.90 eV in r²SCAN+rVV10.", "r²SCAN+rVV10": 1.43, "PBEsol": 1.702, "RPBE": 1.328}, {"member": "Mo", "note": "Its own record lists a doubt, and the adatom is only metastable on the surface. A rearranged structure has an adsorption energy of -2.81 eV in r²SCAN+rVV10.", "r²SCAN+rVV10": 1.068, "PBEsol": 1.35, "RPBE": 0.96}, {"member": "Ru", "note": "Its own record lists a doubt, and the adatom is only metastable on the surface. A rearranged structure has an adsorption energy of -3.81 eV in r²SCAN+rVV10.", "r²SCAN+rVV10": 1.634, "PBEsol": 1.934, "RPBE": 1.426}, {"member": "Rh", "note": "Its own record lists a doubt, and the adatom is only metastable on the surface. A rearranged structure has an adsorption energy of -4.20 eV in r²SCAN+rVV10.", "r²SCAN+rVV10": 1.702, "PBEsol": 2.001, "RPBE": 1.47}, {"member": "Pd", "note": "Its own record lists a doubt, and the adatom is only metastable on the surface. A rearranged structure has an adsorption energy of -4.12 eV in r²SCAN+rVV10.", "r²SCAN+rVV10": 1.594, "PBEsol": 1.623, "RPBE": 1.207}, {"member": "Ag", "r²SCAN+rVV10": 1.095, "PBEsol": 1.091, "RPBE": 0.731}, {"member": "In", "r²SCAN+rVV10": 0.723, "PBEsol": 0.734, "RPBE": 0.487}, {"member": "Sn", "r²SCAN+rVV10": 1.222, "PBEsol": 1.245, "RPBE": 1.003}, {"member": "Sb", "r²SCAN+rVV10": 1.412, "PBEsol": 1.442, "RPBE": 1.175}, {"member": "W", "note": "Its own record lists a doubt, and the adatom is only metastable on the surface. A rearranged structure has an adsorption energy of -3.73 eV in r²SCAN+rVV10.", "r²SCAN+rVV10": 1.319, "PBEsol": 1.613, "RPBE": 1.148}, {"member": "Re", "note": "Its own record lists a doubt, and the adatom is only metastable on the surface. A rearranged structure has an adsorption energy of -3.55 eV in r²SCAN+rVV10.", "r²SCAN+rVV10": 1.203, "PBEsol": 1.546, "RPBE": 1.027}, {"member": "Os", "note": "Its own record lists a doubt, and the adatom is only metastable on the surface. A rearranged structure has an adsorption energy of -4.40 eV in r²SCAN+rVV10.", "r²SCAN+rVV10": 1.819, "PBEsol": 2.084, "RPBE": 1.52}, {"member": "Ir", "note": "Its own record lists a doubt, and the adatom is only metastable on the surface. A rearranged structure has an adsorption energy of -5.12 eV in r²SCAN+rVV10.", "r²SCAN+rVV10": 1.889, "PBEsol": 2.345, "RPBE": 1.696}, {"member": "Pt", "note": "Its own record lists a doubt, and the adatom is only metastable on the surface. A rearranged structure has an adsorption energy of -5.54 eV in r²SCAN+rVV10.", "r²SCAN+rVV10": 2.021, "PBEsol": 2.019, "RPBE": 1.568}, {"member": "Au", "r²SCAN+rVV10": 1.132, "PBEsol": 1.139, "RPBE": 0.706}, {"member": "Pb", "r²SCAN+rVV10": 1.104, "PBEsol": 1.122, "RPBE": 0.897}, {"member": "Bi", "r²SCAN+rVV10": 1.345, "PBEsol": 1.374, "RPBE": 1.119}], "agreement": {"margin": 0.02, "all methods": {"on_each_member's_sign": {"agree": 39, "disagree": 0}, "on_each_pair's_order": {"agree": 637, "disagree": 71, "too_close_to_tell": 33}}, "PBEsol against r²SCAN+rVV10": {"on_each_member's_sign": {"agree": 39, "disagree": 0}, "on_each_pair's_order": {"agree": 655, "disagree": 50, "too_close_to_tell": 36}, "mean_difference": 0.114, "mean_absolute_difference_as_percent_of_the_mean_size": 10.9, "mean_absolute_difference_in_changes_between_members_as_percent_of_their_mean_size": 35.0}, "RPBE against r²SCAN+rVV10": {"on_each_member's_sign": {"agree": 39, "disagree": 0}, "on_each_pair's_order": {"agree": 664, "disagree": 46, "too_close_to_tell": 31}, "mean_difference": -0.201, "mean_absolute_difference_as_percent_of_the_mean_size": 17.5, "mean_absolute_difference_in_changes_between_members_as_percent_of_their_mean_size": 30.9}}}, {"quantity": "barrier for exchange with a surface atom, in eV", "methods_and_checks": ["Plane-wave PAW in the DFT code. Sites and paths were searched on a learned potential that was corrected to each member's first method, and were converged in every semilocal one, while any hybrid's values are single points. In an exchange the adatom takes a surface atom's place, and that atom becomes the adatom. On flat faces, mostly of metals, r²SCAN+rVV10's barriers have a median error of 26% against 87 measurements, which misses our mark of 20%."], "members": [{"member": "Na", "r²SCAN+rVV10": 0.527, "PBEsol": 0.555, "RPBE": 0.317}, {"member": "Mg", "r²SCAN+rVV10": 0.185, "PBEsol": 0.212, "RPBE": 0.116}, {"member": "Al", "r²SCAN+rVV10": 0.174, "PBEsol": 0.19, "RPBE": 0.115}, {"member": "Si", "r²SCAN+rVV10": 0.284, "PBEsol": 0.301, "RPBE": 0.216}, {"member": "Ti", "note": "Its own record lists a doubt, and the adatom is only metastable on the surface. A rearranged structure has an adsorption energy of -3.56 eV in r²SCAN+rVV10.", "r²SCAN+rVV10": 0.208, "PBEsol": 0.217, "RPBE": 0.12}, {"member": "V", "r²SCAN+rVV10": 0.172, "PBEsol": 0.234, "RPBE": 0.131}, {"member": "Cr", "r²SCAN+rVV10": 0.241, "PBEsol": 0.26, "RPBE": 0.17}, {"member": "Mn", "r²SCAN+rVV10": 0.18, "PBEsol": 0.195, "RPBE": 0.109}, {"member": "Fe", "r²SCAN+rVV10": 0.337, "PBEsol": 0.345, "RPBE": 0.258}, {"member": "Co", "note": "Its own record lists a doubt, and the adatom is only metastable on the surface.", "r²SCAN+rVV10": 0.282, "PBEsol": 0.329, "RPBE": 0.226}, {"member": "Ni", "note": "Its own record lists a doubt, and the adatom is only metastable on the surface. A rearranged structure has an adsorption energy of -3.42 eV in r²SCAN+rVV10.", "r²SCAN+rVV10": 0.271, "PBEsol": 0.315, "RPBE": 0.224}, {"member": "Cu", "r²SCAN+rVV10": 0.287, "PBEsol": 0.329, "RPBE": 0.233}, {"member": "Zn", "r²SCAN+rVV10": 0.214, "PBEsol": 0.247, "RPBE": 0.161}, {"member": "Ga", "r²SCAN+rVV10": 0.217, "PBEsol": 0.244, "RPBE": 0.16}, {"member": "Ge", "r²SCAN+rVV10": 0.317, "PBEsol": 0.345, "RPBE": 0.25}, {"member": "Y", "note": "Its own record lists a doubt, and the adatom is only metastable on the surface. A rearranged structure has an adsorption energy of -4.64 eV in r²SCAN+rVV10.", "r²SCAN+rVV10": 0.027, "PBEsol": 0.052, "RPBE": 0.0}, {"member": "Zr", "note": "Its own record lists a doubt, and the adatom is only metastable on the surface. A rearranged structure has an adsorption energy of -4.56 eV in r²SCAN+rVV10.", "r²SCAN+rVV10": 0.19, "PBEsol": 0.071, "RPBE": 0.069}, {"member": "Nb", "note": "Its own record lists a doubt, and the adatom is only metastable on the surface. A rearranged structure has an adsorption energy of -3.90 eV in r²SCAN+rVV10.", "r²SCAN+rVV10": 0.175, "PBEsol": 0.171, "RPBE": 0.108}, {"member": "Mo", "note": "Its own record lists a doubt, and the adatom is only metastable on the surface. A rearranged structure has an adsorption energy of -2.81 eV in r²SCAN+rVV10.", "r²SCAN+rVV10": 0.205, "PBEsol": 0.191, "RPBE": 0.137}, {"member": "Ru", "note": "Its own record lists a doubt, and the adatom is only metastable on the surface. A rearranged structure has an adsorption energy of -3.81 eV in r²SCAN+rVV10.", "r²SCAN+rVV10": 0.334, "PBEsol": 0.331, "RPBE": 0.248}, {"member": "Rh", "note": "Its own record lists a doubt, and the adatom is only metastable on the surface. A rearranged structure has an adsorption energy of -4.20 eV in r²SCAN+rVV10.", "r²SCAN+rVV10": 0.297, "PBEsol": 0.332, "RPBE": 0.241}, {"member": "Pd", "note": "Its own record lists a doubt, and the adatom is only metastable on the surface. A rearranged structure has an adsorption energy of -4.12 eV in r²SCAN+rVV10.", "r²SCAN+rVV10": 0.322, "PBEsol": 0.366, "RPBE": 0.282}, {"member": "Ag", "r²SCAN+rVV10": 0.295, "PBEsol": 0.343, "RPBE": 0.249}, {"member": "In", "r²SCAN+rVV10": 0.223, "PBEsol": 0.254, "RPBE": 0.174}, {"member": "Sn", "r²SCAN+rVV10": 0.285, "PBEsol": 0.317, "RPBE": 0.226}, {"member": "Sb", "r²SCAN+rVV10": 0.48, "PBEsol": 0.48, "RPBE": 0.385}, {"member": "W", "note": "Its own record lists a doubt, and the adatom is only metastable on the surface. A rearranged structure has an adsorption energy of -3.73 eV in r²SCAN+rVV10.", "r²SCAN+rVV10": 0.116, "PBEsol": 0.096, "RPBE": 0.057}, {"member": "Re", "note": "Its own record lists a doubt, and the adatom is only metastable on the surface. A rearranged structure has an adsorption energy of -3.55 eV in r²SCAN+rVV10.", "r²SCAN+rVV10": 0.08, "PBEsol": 0.11, "RPBE": 0.055}, {"member": "Os", "note": "Its own record lists a doubt, and the adatom is only metastable on the surface. A rearranged structure has an adsorption energy of -4.40 eV in r²SCAN+rVV10.", "r²SCAN+rVV10": 0.331, "PBEsol": 0.265, "RPBE": 0.221}, {"member": "Ir", "note": "Its own record lists a doubt, and the adatom is only metastable on the surface. A rearranged structure has an adsorption energy of -5.12 eV in r²SCAN+rVV10.", "r²SCAN+rVV10": 0.22, "PBEsol": 0.258, "RPBE": 0.172}, {"member": "Pt", "note": "Its own record lists a doubt, and the adatom is only metastable on the surface. A rearranged structure has an adsorption energy of -5.54 eV in r²SCAN+rVV10.", "r²SCAN+rVV10": 0.258, "PBEsol": 0.306, "RPBE": 0.237}, {"member": "Au", "r²SCAN+rVV10": 0.276, "PBEsol": 0.322, "RPBE": 0.242}, {"member": "Pb", "r²SCAN+rVV10": 0.297, "PBEsol": 0.334, "RPBE": 0.234}, {"member": "Bi", "r²SCAN+rVV10": 0.44, "PBEsol": 0.453, "RPBE": 0.343}], "agreement": {"margin": 0.02, "all methods": {"on_each_member's_sign": {"agree": 33, "disagree": 0, "too_close_to_tell": 1}, "on_each_pair's_order": {"agree": 415, "disagree": 17, "too_close_to_tell": 129}}, "PBEsol against r²SCAN+rVV10": {"on_each_member's_sign": {"agree": 34, "disagree": 0}, "on_each_pair's_order": {"agree": 429, "disagree": 13, "too_close_to_tell": 119}, "mean_difference": 0.0183, "mean_absolute_difference_as_percent_of_the_mean_size": 12.3, "mean_absolute_difference_in_changes_between_members_as_percent_of_their_mean_size": 29.8}, "RPBE against r²SCAN+rVV10": {"on_each_member's_sign": {"agree": 33, "disagree": 0, "too_close_to_tell": 1}, "on_each_pair's_order": {"agree": 433, "disagree": 5, "too_close_to_tell": 123}, "mean_difference": -0.0665, "mean_absolute_difference_as_percent_of_the_mean_size": 25.8, "mean_absolute_difference_in_changes_between_members_as_percent_of_their_mean_size": 29.7}}}]}